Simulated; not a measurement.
{"formula": "ScTa2Co9", "space_group": "R-3m", "property": "relaxed structure and formation energy", "method": {"name": "r²SCAN", "program": "dft", "known_error": "On magnetic metals in our tests, it missed measured formation enthalpies by 0.08 eV per atom and volumes by 2% on average. Its competing phases and elements may have used any of our builds. Put on one zero, their energies agreed within 0.13 meV per atom in nine of ten, but about one magnetic run in fifty ended in another state."}, "notes": ["A learned potential took the relaxation's first steps, and DFT finished it. No distortion of lower symmetry was looked for, except any that an order of spins or orbitals brings, so the crystal may be unstable against one.", "The values with spin–orbit coupling rest on a further run, with no atom moved and the spins started along c. All the others leave it out.", "The hull is built from a list of measured and predicted phases of these elements, in the same method. Most of those were relaxed by a learned potential and then loosely by DFT, which in a few left the potential's cell as it was.", "In our tests the cohesive energies of 22 transition metals missed by 0.4 eV per atom on average, and a compound carries its elements' errors in proportion.", "The states at the Fermi level are averaged over about 0.1 eV.", "A label such as Co1 counts that element's sites, in the structure's order.", "The formation energy is relative to hcp Sc (ferromagnetic in r²SCAN, unlike the real metal; the moments lower that metal by about 40 meV per Sc atom), bcc Ta and ferromagnetic fcc Co (lower in r²SCAN than its usual form).", "Our list of phases has no other structure of this formula, so none was compared.", "r²SCAN puts the magnetic metals Cr, Fe and Co too low in energy beside many of their compounds, so one that has been made can seem unstable, most of all where that element is among its competing phases. In our tests, the formation energies of CoSb, Co₂P, Zr₂Co, HfCo₂, FeGe, FeSi and Cr₃Si lay about 0.1 to 0.2 eV per atom above measured ones, but those of Pt's alloys with Cr or Fe (CrPt₃, FePt, FePt₃ and Fe₃Pt) lay about as far below.", "r²SCAN can give a metal moments that are too large, or that the real one lacks, and can choose the wrong order."], "structure": {"cell": {"a": 4.751, "c": 23.532}, "sites": [["Sc", "3a", 0, 0, 0], ["Ta", "6c", 0, 0, 0.1432], ["Co", "3b", 0, 0, 0.5], ["Co", "6c", 0, 0, 0.3336], ["Co", "18h", 0.1656, 0.8344, 0.2489]], "relaxed_in": "r²SCAN", "before_relaxation": {"source": "a calculated one from the Alexandria database", "space_group": "R-3m", "cell": {"a": 4.75, "c": 23.356}, "sites": [["Sc", "3a", 0, 0, 0], ["Ta", "6c", 0, 0, 0.1397], ["Co", "3b", 0, 0, 0.5], ["Co", "6c", 0, 0, 0.3351], ["Co", "18h", 0.1638, 0.8362, 0.248]]}}, "values": {"formation_energy_eV_per_atom": -0.089, "energy_above_hull_meV_per_atom": 49, "cohesive_energy_eV_per_atom": 5.3, "band_gap_eV": 0.0, "states_at_fermi_level_per_eV_per_atom": 1.03, "unenhanced_sommerfeld_coefficient_mJ_per_K2_per_mol_of_atoms": 2.43, "density_g_per_cm3": 10.15, "volume_Å3_per_atom": 12.78, "magnetic_order": "ferromagnetic", "kind_of_order_is_decided_in_this_method": true, "net_moment_μB_per_formula_unit": 13.92, "formation_energy_with_spin_orbit_eV_per_atom": -0.091, "band_gap_with_spin_orbit_eV": 0.0, "states_at_fermi_level_with_spin_orbit_per_eV_per_atom": 1.06, "dimensions_of_bonding": 3, "is_polar": false, "nearest_neighbours_Å": {"Co–Co": 2.36, "Sc–Co": 2.74, "Ta–Co": 2.75}, "neighbours": {"Sc": "18 Co (6 at 2.74 and 12 at 3.10 Å) and 2 Ta at 3.37 Å", "Ta": "12 Co (6 at 2.75, 3 at 2.80 and 3 at 2.84 Å), 3 Ta at 2.96 Å and 1 Sc at 3.37 Å", "Co1": "6 Co at 2.38 Å and 6 Ta at 2.80 Å [icosahedron]", "Co2": "9 Co (3 at 2.41, 3 at 2.42 and 3 at 2.74 Å) and 3 Sc at 2.74 Å", "Co3": "7 Co at 2.36 to 2.42 Å, 3 Ta (2 at 2.75 and 1 at 2.84 Å) and 2 Sc at 3.10 Å [icosahedron]"}, "lowest_mixture_of_other_formulas": [{"formula": "Co", "share_of_atoms": 0.417}, {"formula": "TaCo", "space_group": "Pm-3m", "share_of_atoms": 0.333, "formation_energy_eV_per_atom": -0.207, "structure_is_from": "the Materials Project"}, {"formula": "ScCo2", "space_group": "Fd-3m", "share_of_atoms": 0.25, "formation_energy_eV_per_atom": -0.275, "structure_is_from": "the Materials Project"}], "energy_above_that_mixture_meV_per_atom": 49}, "run_times": {"relaxation_and_ground_state": ["The learned potential PET-OMat, first guess at the structure, which DFT may not use (12 atoms): 12 s on 4 vCPUs (AMD EPYC).", "r²SCAN single point, 9 runs (12 atoms): from 20 s (242 k-points, light settings) to 80 s (242 k-points, spin-polarised, light settings) on 4 vCPUs (Intel Xeon), summing to 7.4 min.", "r²SCAN single point, 8 runs (spin-polarised): from 18 s (24 atoms, 121 k-points, light settings) to 82 s (12 atoms, 784 k-points) on 16 vCPUs (Intel Xeon), summing to 5.5 min.", "r²SCAN relaxation, 3 runs (12 atoms, 256 k-points, spin-polarised): from 32 s to 41 s (both of those: 6 steps) on 16 vCPUs (Intel Xeon), summing to 1.9 min.", "r²SCAN single point (12 atoms, 242 k-points, spin-polarised, light settings): 2.1 min on 4 vCPUs (Intel Xeon).", "r²SCAN single point with band energies (12 atoms, 784 k-points, bands at 154 k-points, spin-polarised): 49 s on 16 vCPUs (Intel Xeon).", "r²SCAN single point with density of states (12 atoms, 108 k-points, 864-point k-mesh for the density of states, spin-polarised): 16 s on 16 vCPUs (Intel Xeon).", "r²SCAN+SOC single point with density of states (12 atoms, 108 k-points, 864-point k-mesh for the density of states): 54 s on 16 vCPUs (Intel Xeon).", "Together these used 3.1 vCPU-hours."]}}